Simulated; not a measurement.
{"formula": "Co2PdTe4", "space_group": "Fd-3m", "property": "phonon-limited electrical resistivity", "method": {"name": "Harmonic phonons and their coupling to the electrons by linear response in r²SCAN, without spin–orbit coupling, and then the Boltzmann equation, whose result our own script scales to the converged plasma energy", "program": "dft", "known_error": "In our tests it gave 0.35 to 1.6 times the measured resistivities of 37 compounds, and typically 0.85 times."}, "notes": ["The mesh of phonons stands for a supercell 15 Å wide. The electrons' smearing of 0.4 eV, with which the phonons were calculated, can hide a weak charge-density wave. For the sums over the Fermi surface, the phonons and their coupling were interpolated onto a much denser mesh.", "The wire is a square one along an edge of the cubic cell, whose walls scatter every electron diffusely. Wires in other directions may differ: in our two tests on cubic metals, they gave up to 7% more in NiAl, and about twice as much in ReO₃.", "In our tests on 20 superconductors, λ in r²SCAN was typically 1.5 times the value inferred from experiment."], "caution": "Some of these results are doubtful; see the notes after them.", "structure": {"origin_choice": 2, "cell": {"a": 10.772}, "sites": [["Co", "16c", 0, 0, 0], ["Pd", "8b", 0.375, 0.375, 0.375], ["Te", "32e", 0.236, 0.236, 0.236]], "relaxed_in": "r²SCAN", "starting_structure": "a calculated one from the Alexandria database"}, "values": {"resistivity_300K_microohm_cm": 49, "resistivity_rise_300K_percent_per_K": 0.36, "resistivity_77K_microohm_cm": 8.3, "resistivity_of_8nm_wire_along_best_of_three_axes_300K_microohm_cm": 89, "current_weighted_mean_free_path_300K_nm": 8.7, "drude_lifetime_300K_fs": 14, "electronic_thermal_conductivity_by_wiedemann_franz_300K_W_per_m_K": 15, "plasma_energy_eV": 2.7, "root_mean_square_fermi_speed_1e6_m_per_s": 0.4, "states_of_both_spins_at_fermi_level_per_eV_per_atom": 0.39, "electron_phonon_coupling_lambda": 0.34, "transport_electron_phonon_coupling": 0.33, "phonon_energy_below_which_half_of_the_transport_coupling_lies_meV": 14, "phonon_energy_below_which_half_of_the_resistivity_at_77K_lies_meV": 11}, "ground_state": {"method": "r²SCAN", "program": "dft", "energy_above_hull_meV_per_atom": 0, "magnetic_order": "none"}, "notes_on_the_results": {"notes": ["In μΩ cm, the resistivity is 1207 times the transport coupling, λ_tr, over the square of the plasma energy in eV, times 0.96 for how fully 300 K excites the phonons, and times 0.92 for the rest: the current favours the states that scatter least, and the bands change within kT of the Fermi level. The rise with temperature and the value at 77 K are by Ziman's formula, which at 77 K lay 10 to 80% above the full Boltzmann equation in our tests.", "The mean free path isn't scaled to the converged plasma energy, and its convergence with the mesh for the Fermi surface wasn't checked. With an eighth of the points on the mesh for the Fermi surface, the resistivity comes out 2% higher, and the wire's differs by 1%. The full mesh's density of states is within 3% of the converged one. The phonons' own mesh wasn't refined."]}, "run_times": {"this_property": ["r²SCAN single point, 2 runs (14 atoms): 9 s (3×3×3 k-mesh) and 30 s (7×7×7 k-mesh) on 4 vCPUs (Intel Xeon).", "r²SCAN relaxation (14 atoms, 5×5×5 k-mesh, 3 steps): 4 s on 16 vCPUs (AMD EPYC).", "r²SCAN DFPT electron–phonon coupling with its ground state, Boltzmann resistivity and Eliashberg equations (14 atoms, 4×4×4 k-mesh, 2×2×2 q-mesh, 12×12×12 fine k- and q-mesh): 8.8 min on 60 vCPUs (Intel Xeon).", "Together these used 8.8 vCPU-hours."]}}